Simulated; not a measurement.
{"material": "amorphous Hf₂Si₂O₅N₂", "defect": "F in place of N", "method": "These results are calculated by density functional theory, in the hybrid HSE06 unless a key names another functional. The film is modelled by 6 periodic cells, with no surface, which were chosen from 12 for a low energy, a wide gap and few dangling bonds. First the learned potential PET-MAD-S 1.6 quenched them from the melt at about 70 K/ps, with springs to keep hot anions from pairing. r²SCAN then aged each by keeping whichever of over 100 local disturbances lowered it, and r²SCAN+rVV10 relaxed it to zero stress. Plain r²SCAN then relaxed its atoms once more. Each site is a random N atom of a cell. The film only relaxes about the defect, and isn't melted or annealed with it, so an impurity that was there during growth may be bonded otherwise. Our plane-wave PAW DFT code relaxed each charge at fixed volume and spin, first in r²SCAN (500 eV) from distorted starts and from the neighbouring charges' structures, and then in HSE06 (450 eV) from the best of those, at Γ. Spin–orbit coupling and zero-point motion are left out. Charged cells have Kumagai and Oba's correction, and vertical levels that of Gake et al., both in our own code, with the film's dielectric constants from perturbation theory in r²SCAN, at Γ in one to three of its cells. A carrier that is trapped away from the defect gets a point charge of its own, even in a neutral cell. Where such a neutral has one pair and no spin, the defect's point charge is shifted by the dipole of the ions' moves. With a distant carrier the correction is rough, and can be off by more than the error stated below.", "known_error": "In our tests, mostly on vacancies, H and main-group guests in oxides and nitrides, a site's thermodynamic level in HSE06 moved by 0.05 eV in VASP at the same structures (root mean square), by 0.2 in a cell four times as large, and by 0.2 with 60% more starts, which moved a mean of six sites by 0.1. Most hardly moved, and a few by 1 eV or more. Those starts moved HSE06's vertical levels by 0.4 eV, and formation energies in both HSE06 and r²SCAN by 0.2, apart from two sites in Si₃N₄. Where we compared them, HSE06's gaps of such cells lay from about 1.5 eV under measured ones (SiO₂ and AlN) to about 1 over (Nb₂O₅), so whether a level near an edge is in a real film's gap isn't settled.", "check_against_measurements": "We found no measured level of an identified defect in an amorphous nitride. In HSE06, eleven vertical levels in amorphous oxides were 0.9 eV from measured absorption, photoemission and detrapping energies (root mean square), which misses our bar of 0.6, though an absorption also has the attraction that these leave out. The error in a change was 1.2 eV, against 2.1 for predicting none. HSE06's thermodynamic levels in two silicate glasses failed against redox potentials in melts: under 80% of pairs were in order, and changes were worse than predicting none. A melt compensates each charge and these cells don't, and the errors follow the defect's charge, by about 1 eV for each unit.", "definitions": "A level is the Fermi level at which two relaxed charges are equal in energy, whatever barrier lies between them. A vertical level keeps the atoms of its first charge, and has no attraction between electron and hole. Each method's edges are its own highest filled and lowest empty levels of the same cell with nothing added. They can be tail states, and they and the film's own traps can lie on the miscoordinated atoms that a fast quench leaves. U is the level at which a charge gains an electron less that at which it loses one. It is given only at sites where every carrier is on or beside the defect, so its mean needn't be the difference of the mean levels. A carrier counts as spread if under about half of it lies in a sphere of 15 atoms' volume. So small a cell can't hold a shallow, hydrogen-like state. A state with no unpaired electron is spin-restricted. Each method has its own state of each charge, which is the lowest that it found before any correction, except that one with a spread carrier has to be 0.7 eV lower to count, and one with a carrier trapped elsewhere 0.5 eV. Charges that weren't tried can be lower, as the film itself can trap further carriers. A bond is any contact within 0.45 Å of the covalent radii's sum that no third atom bridges at over 80°. But two cations, or two anions, that have two N or O neighbours in common count as bonded only if they share a filled orbital near the gap. Formation energies have the Fermi level at the method's own valence edge, and exchange atoms with F₂ molecules and N₂ molecules. They leave out what the glass itself gained, where undoing the defect shows a gain. An atom's spin or share is that in its Voronoi cell. Where a state lists contacts between the film's cations, two that have an N or O neighbour in common appear only if they share a filled orbital near the gap. A real bond can be missing from that list.", "charges_tried": ["+2", "+1", "0", "−1"], "site": "6 of 6", "place_angstrom": [8.59, 0.63, 0.89], "bonds_of_the_N_that_was_there_in_r2scan": "Si at 1.69, Hf at 2.12, Hf at 2.24, Hf at 2.30 Å", "the_host_cells_atoms_by_number_of_bonds_in_r2scan": {"Hf": {"5": 5, "6": 11, "7": 4}, "N": {"3": 12, "4": 8}, "O": {"2": 18, "3": 31, "4": 1}, "Si": {"4": 18, "5": 2}}, "structure_before_relaxing_made_from_the_r2scan_host": {"lattice_angstrom": [[11.024, -0.077, -0.093], [-0.079, 11.324, 0.432], [-0.09, 0.417, 10.899]], "positions_angstrom": {"Hf1": [6.09, 1.53, 8.98], "Hf2": [8.43, 10.49, 3.09], "Hf3": [1.58, 3.59, 2.9], "Hf4": [5.06, 10.51, 1.46], "Hf5": [4.3, 9.34, 9.01], "Hf6": [10.62, 0.95, 1.78], "Hf7": [9.83, 2.17, 5.11], "Hf8": [8.04, 10.81, 10.85], "Hf9": [10.64, 4.67, 10.72], "Hf10": [9.04, 4.27, 2.69], "Hf11": [8.97, 3.08, 8.25], "Hf12": [4.2, 6.08, 1.06], "Hf13": [1.22, 7.35, 8.74], "Hf14": [5.39, 2.86, 1.69], "Hf15": [4.66, 0.62, 5.71], "Hf16": [7.58, 7.58, 1.77], "Hf17": [5.88, 6.02, 4.32], "Hf18": [6.83, 9.03, 6.54], "Hf19": [0.62, 0.16, 7.28], "Hf20": [3.32, 4.26, 9.53], "N21": [4.47, 4.18, 0.36], "N22": [9.35, 8.42, 0.52], "N23": [6.38, 4.64, 5.89], "N24": [2.34, 3.89, 4.8], "N25": [6.11, 8.58, 8.34], "N26": [2.77, 8.55, 7.94], "N27": [10.35, 4.59, 8.78], "N28": [3.22, 1.87, 6.71], "N29": [10.28, 10.21, 2.36], "N30": [0.1, 7.03, 10.56], "N31": [4.55, 11.36, 8.29], "N32": [3.53, 11.46, 4.35], "N33": [2.95, 11.33, 1.57], "N34": [6.99, 7.4, 5.27], "N35": [7.08, 9.57, 1.71], "N36": [0.62, 6.29, 7.1], "N37": [1.99, 0.59, 9.16], "N38": [8.11, 6.02, 3.23], "N39": [8.09, 1.12, 8.86], "O40": [8.86, 3.36, 10.31], "O41": [8.59, 8.53, 3.56], "O42": [5.82, 3.94, 3.45], "O43": [9.76, 11.42, 6.86], "O44": [5.31, 10.02, 5.45], "O45": [4.89, 7.45, 10.23], "O46": [0.99, 9.53, 0.45], "O47": [0.25, 1.16, 10.98], "O48": [2.34, 5.95, 9.48], "O49": [0.98, 5.07, 1.56], "O50": [7.14, -0.26, 6.49], "O51": [7.63, 3.17, 1.69], "O52": [4.08, 6.22, 5.09], "O53": [8.42, 1.95, 6.56], "O54": [4.57, 9.25, 2.95], "O55": [1.57, 3.82, 7.44], "O56": [10.68, 3.61, 3.78], "O57": [8.69, 10.21, 8.87], "O58": [9.91, 6.76, 5.06], "O59": [10.83, 1.75, 8.39], "O60": [9.41, 0.84, 3.57], "O61": [9.27, 7.57, 8.9], "O62": [6.63, 5.94, 8.47], "O63": [1.45, 6.4, 4.51], "O64": [0.75, 8.58, 5.9], "O65": [3.11, 8.83, 5.13], "O66": [4.48, 4.62, 7.97], "O67": [5.93, 1.95, 5.16], "O68": [1.47, 3.31, 10.19], "O69": [11.08, 9.4, 8.26], "O70": [7.42, 7.37, 10.6], "O71": [0.76, 1.85, 5.85], "O72": [6.83, 3.38, 8.17], "O73": [10.47, 2.99, 1.45], "O74": [3.44, 2.48, 2.37], "O75": [6.36, 2.54, 10.73], "O76": [8.83, 8.86, 6.69], "O77": [1.34, 1.47, 2.88], "O78": [6.04, 11.15, 10.55], "O79": [9.16, 5.91, 11.56], "O80": [8.17, 3.26, 4.29], "O81": [3.55, 10.05, 10.79], "O82": [10.08, 3.82, 6.45], "O83": [5.72, 6.71, 2.21], "O84": [4.07, 2.23, 9.29], "O85": [0.35, 7.68, 2.18], "O86": [5.6, 0.86, 1.91], "O87": [3.16, 5.25, 2.84], "O88": [2.58, 7.16, 0.89], "O89": [2.0, 10.73, 6.64], "Si90": [8.4, 0.37, 7.3], "Si91": [9.38, 7.33, 10.55], "Si92": [3.4, 1.16, 8.24], "Si93": [4.08, 9.84, 4.34], "Si94": [0.16, 4.71, 7.44], "Si95": [0.42, 7.02, 5.6], "Si96": [2.19, 9.13, 6.43], "Si97": [6.04, 4.7, 7.55], "Si98": [2.03, 2.91, 6.14], "Si99": [2.28, 10.51, 0.27], "Si100": [2.82, 5.51, 4.44], "Si101": [0.88, 1.87, 9.71], "Si102": [1.08, 6.67, 1.13], "Si103": [9.5, 8.98, 8.13], "Si104": [6.31, 7.25, 9.37], "Si105": [10.78, 8.97, 1.37], "Si106": [2.92, 0.9, 2.57], "Si107": [7.98, 2.14, 0.44], "Si108": [8.48, 7.16, 4.46], "Si109": [6.6, 3.36, 4.82], "F110": [8.59, 0.63, 0.89]}}, "gap_in_hse06_ev": 4.27, "gap_in_r2scan_ev": 3.34, "levels": [{"charges": "+2/+1", "above_valence_edge_in_hse06_ev": 3.2, "below_conduction_edge_in_hse06_ev": 1.08, "above_valence_edge_in_r2scan_ev": 2.53, "notes_on_hse06": ["Here a carrier lies mainly on the film's atoms beyond the defect's first neighbours at charge +1, in a trap that the film has anyway or that the defect made."]}, {"charges": "+1/0", "above_valence_edge_in_hse06_ev": 2.49, "below_conduction_edge_in_hse06_ev": 1.78, "above_valence_edge_in_r2scan_ev": 1.89, "notes_on_hse06": ["Here a carrier lies mainly on the film's atoms beyond the defect's first neighbours at charge +1 and 0, in a trap that the film has anyway or that the defect made."]}, {"charges": "0/−1", "above_valence_edge_in_hse06_ev": 4.28, "below_conduction_edge_in_hse06_ev": 0.0, "above_valence_edge_in_r2scan_ev": 3.59, "notes_on_hse06": ["Here it lies above the conduction edge, so charge −1 is at best metastable.", "Here a carrier lies mainly on the film's atoms beyond the defect's first neighbours at charge 0 and −1, in a trap that the film has anyway or that the defect made."]}, {"charges": "+2/0", "above_valence_edge_in_hse06_ev": 2.84, "below_conduction_edge_in_hse06_ev": 1.43, "above_valence_edge_in_r2scan_ev": 2.21, "notes_on_hse06": ["Here a carrier lies mainly on the film's atoms beyond the defect's first neighbours at charge 0, in a trap that the film has anyway or that the defect made."]}], "states_in_hse06": [{"charge": "+2", "unpaired_electrons": 0, "lowest_of_the_charges_tried_at_fermi_levels": "below 2.84 eV", "formation_energy_in_hse06_ev": -7.86, "formation_energy_in_r2scan_ev": -6.53, "correction_included_in_hse06_ev": 0.37, "bonds_of_the_added_F": "Hf at 1.99, Hf at 2.17 Å", "unpaired_electrons_tried_in_either_method": [0], "starts": {"HSE06": 1, "r²SCAN": 10}, "largest_force_ev_per_angstrom": 0.04, "relaxed_positions_of_atoms_that_moved_over_0.15_angstrom": {"Hf1": [6.12, 1.35, 8.83], "Hf2": [8.38, 10.4, 3.25], "Hf3": [1.83, 3.57, 2.71], "Hf6": [10.65, 0.95, 1.96], "Hf7": [9.66, 2.01, 5.27], "Hf9": [10.76, 4.73, 10.64], "Hf10": [8.85, 4.35, 2.55], "Hf15": [4.51, 0.68, 5.75], "N24": [2.18, 3.86, 4.71], "N28": [3.02, 1.85, 6.78], "N39": [8.25, 1.21, 9.12], "O40": [9.1, 3.35, 10.5], "O44": [5.07, 10.04, 5.77], "O47": [0.05, 1.4, 11.06], "O49": [1.13, 5.06, 1.42], "O50": [6.97, -0.08, 7.14], "O53": [8.37, 1.92, 6.74], "O54": [4.75, 9.34, 3.08], "O56": [10.61, 3.23, 2.39], "O57": [8.79, 10.25, 9.01], "O73": [8.56, 0.75, 1.0], "Si90": [8.46, 0.37, 7.58], "F110": [7.52, -0.78, 4.56]}}, {"charge": "+1", "unpaired_electrons": 1, "carriers": "some trapped elsewhere in the film", "formation_energy_in_hse06_ev": -4.66, "formation_energy_in_r2scan_ev": -4.0, "correction_included_in_hse06_ev": 0.22, "bonds_of_the_added_F": "Hf at 1.99, Hf at 2.17 Å", "atoms_with_most_spin": [{"atom": "Hf10", "spin": 0.38, "from_the_added_atom_angstrom": 5.5, "bonds": "O at 2.02, N at 2.03, O at 2.09, O at 2.22, O at 2.48 Å"}, {"atom": "Hf7", "spin": 0.23, "from_the_added_atom_angstrom": 3.6, "bonds": "O at 1.97, O at 2.06, O at 2.07, O at 2.12, O at 2.17, O at 2.34 Å"}, {"atom": "O56", "spin": 0.1, "from_the_added_atom_angstrom": 5.7, "bonds": "Hf at 2.20, Hf at 2.22, Hf at 2.25, Hf at 2.38 Å"}], "other_minima": [{"uncorrected_energy_over_this_in_hse06_ev": 0.77, "unpaired_electrons": 1}], "unpaired_electrons_tried_in_either_method": [1], "starts": {"HSE06": 3, "r²SCAN": 19}, "largest_force_ev_per_angstrom": 0.023, "relaxed_positions_of_atoms_that_moved_over_0.15_angstrom": {"Hf1": [6.13, 1.35, 8.8], "Hf3": [1.81, 3.57, 2.68], "Hf7": [9.62, 2.08, 5.22], "Hf10": [8.87, 4.22, 2.76], "Hf15": [4.33, 0.64, 5.75], "Hf18": [6.83, 9.19, 6.52], "N24": [2.22, 3.82, 4.69], "N28": [2.88, 1.81, 6.83], "N39": [8.24, 1.18, 9.08], "O40": [8.98, 3.37, 10.46], "O41": [8.68, 8.43, 3.45], "O44": [5.06, 10.06, 5.73], "O47": [0.0, 1.33, 10.97], "O49": [1.11, 5.1, 1.47], "O50": [6.99, -0.13, 7.11], "O53": [8.35, 1.92, 6.72], "O54": [4.74, 9.32, 3.04], "O55": [1.47, 3.93, 7.31], "O56": [10.59, 3.17, 1.83], "O57": [8.82, 10.24, 8.99], "O65": [3.04, 8.78, 5.0], "O67": [5.7, 1.98, 5.36], "O71": [0.6, 1.87, 5.72], "O73": [8.53, 0.72, 0.96], "O80": [8.02, 3.14, 4.34], "Si90": [8.48, 0.37, 7.53], "Si98": [1.84, 2.92, 6.08], "Si109": [6.44, 3.33, 4.87], "F110": [7.53, -0.77, 4.52]}}, {"charge": "0", "unpaired_electrons": 0, "carriers": "some trapped elsewhere in the film", "lowest_of_the_charges_tried_at_fermi_levels": "above 2.84 eV", "formation_energy_in_hse06_ev": -2.17, "formation_energy_in_r2scan_ev": -2.11, "correction_included_in_hse06_ev": 0.04, "bonds_of_the_added_F": "Hf at 1.99, Hf at 2.16 Å", "shortest_new_or_shortened_unbridged_contacts_between_the_films_cations": ["Hf8–Si107 at 3.03 Å", "Hf6–Si107 at 3.10 Å"], "trapped_pairs": [{"what": "a pair of electrons", "mainly_on": [{"atom": "Si107", "share": 0.32, "from_the_added_atom_angstrom": 5.0, "bonds": "O at 1.65, O at 1.65, O at 1.70, Hf at 3.03, Hf at 3.10 Å"}]}], "unpaired_electrons_tried_in_either_method": [0, 2], "starts": {"HSE06": 1, "r²SCAN": 27}, "largest_force_ev_per_angstrom": 0.022, "relaxed_positions_of_atoms_that_moved_over_0.15_angstrom": {"Hf1": [6.17, 1.36, 8.88], "Hf2": [8.36, 10.36, 3.24], "Hf8": [8.25, 10.87, 10.97], "Hf15": [4.45, 0.67, 5.76], "Hf18": [6.85, 9.18, 6.54], "N28": [3.04, 1.85, 6.84], "N29": [9.97, 10.37, 1.94], "N39": [8.29, 1.19, 9.05], "O41": [8.82, 8.44, 3.45], "O44": [5.07, 10.06, 5.73], "O47": [0.04, 1.27, 10.91], "O50": [7.04, -0.15, 7.08], "O54": [4.72, 9.36, 3.06], "O57": [8.85, 10.25, 9.02], "O67": [5.81, 1.98, 5.3], "O78": [6.2, 11.1, 10.58], "Si90": [8.52, 0.38, 7.5], "F110": [7.53, -0.74, 4.57]}}, {"charge": "−1", "unpaired_electrons": 1, "carriers": "some trapped elsewhere in the film", "formation_energy_in_hse06_ev": 2.11, "formation_energy_in_r2scan_ev": 1.48, "correction_included_in_hse06_ev": 0.34, "bonds_of_the_added_F": "Hf at 2.01, Hf at 2.17 Å", "shortest_new_or_shortened_unbridged_contacts_between_the_films_cations": ["Hf8–Si107 at 2.98 Å", "Hf6–Si107 at 3.00 Å"], "atoms_with_most_spin": [{"atom": "Hf8", "spin": 0.32, "from_the_added_atom_angstrom": 4.9, "bonds": "O at 2.16, O at 2.22, N at 2.26, N at 2.29, N at 2.31, N at 2.38, Si at 2.98 Å"}, {"atom": "Hf2", "spin": 0.27, "from_the_added_atom_angstrom": 2.0, "bonds": "F at 2.01, O at 2.02, N at 2.07, N at 2.09, O at 2.23 Å"}], "trapped_pairs": [{"what": "a pair of electrons", "mainly_on": [{"atom": "Si107", "share": 0.33, "from_the_added_atom_angstrom": 5.0, "bonds": "O at 1.65, O at 1.66, O at 1.71, Hf at 2.98, Hf at 3.00 Å"}]}], "unpaired_electrons_tried_in_either_method": [1], "starts": {"HSE06": 1, "r²SCAN": 25}, "largest_force_ev_per_angstrom": 0.029, "relaxed_positions_of_atoms_that_moved_over_0.15_angstrom": {"Hf1": [6.18, 1.35, 8.92], "Hf2": [8.31, 10.34, 3.22], "Hf8": [8.24, 10.87, 11.07], "Hf15": [4.47, 0.67, 5.76], "Hf18": [6.85, 9.2, 6.52], "N28": [3.07, 1.86, 6.82], "N29": [9.95, 10.37, 1.92], "N34": [7.04, 7.56, 5.17], "N39": [8.26, 1.21, 9.06], "O41": [8.84, 8.4, 3.38], "O44": [5.04, 10.04, 5.75], "O50": [7.04, -0.15, 7.07], "O54": [4.67, 9.32, 3.08], "O57": [8.85, 10.27, 9.02], "O65": [2.99, 8.82, 5.04], "O67": [5.83, 1.98, 5.29], "Si90": [8.51, 0.38, 7.53], "Si107": [8.1, 2.02, 0.4], "F110": [7.43, -0.7, 4.53]}}]}